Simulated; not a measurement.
{"formula": "K2S", "space_group": "Fm-3m", "property": "the gap and the moments in a hybrid functional", "method": {"name": "a hybrid functional, starting from the crystal as relaxed in r²SCAN+rVV10", "program": "dft", "settings": {"hybrid": "PBE0"}, "run_in": "PBE0", "as_run": ["The DFT code calculated the crystal as relaxed in r²SCAN+rVV10, with no atom moved, in PBE0, which has 25% exact exchange at every range, with the rest of exchange and correlation from PBE."], "in_general": "Bands and any moments are made self-consistent in the hybrid from the ground state's magnetic order, with atoms held and without spin–orbit coupling. The less a crystal screens, the more exact exchange it needs. In our tests against 125 nonmagnetic solids' measured gaps, HSE06 was mostly nearer where PBE0 gave under 5 eV, which averaged 0.5 too wide. PBE0 was nearer above. Beyond 6.5 eV both fell short. The DFT code gives the levels and the moments, and our own scripts find the band edges among them."}, "notes": ["The DFT code calculated the crystal as relaxed in r²SCAN+rVV10, with no atom moved, in PBE0, which has 25% exact exchange at every range, with the rest of exchange and correlation from PBE."], "structure": {"cell": {"a": 7.358}, "sites": [["K", "8c", 0.25, 0.25, 0.25], ["S", "4a", 0, 0, 0]], "relaxed_in": "r²SCAN+rVV10", "starting_structure": "a measured one from the Crystallography Open Database"}, "values": {"band_gap_by_PBE0_in_eV": 4.06}, "notes_on_the_results": {"notes": ["Band gap (PBE0): 4.06 eV, indirect, from X to Γ. The least direct gap is 4.27 eV, at Γ. r²SCAN+rVV10's own gap is 2.69 eV, and its least direct gap is 2.91 eV."]}, "run_times": {"this_calculation": ["PBE0 single point with band energies (3 atoms, 5×5×5 k-mesh, bands at 3 k-points): 6 s on 16 vCPUs (Intel Xeon)."]}}